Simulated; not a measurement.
{"material": "amorphous SiO₂/largely crystalline HfO₂ with an oxide layer of 75% Ce and 25% Dy", "family": "dipole layers between amorphous silica and largely crystalline hafnia", "design": {"dopant": "Ce", "codopant": "Dy", "share": 25}, "added_cations_1e14_per_cm2": {"Ce": 5.44, "Dy": 1.81}, "method": "Learned potentials made this structure. NEP89 quenched the two films, and PET-MAD relaxed them, and then, with every mass set to 25 u, melted the middle of the stack at 5000 K, held it at 3200 K for 4.5 ps, cooled it to 1400 K in 9 ps and then to 100 K, and relaxed it. r²SCAN in our DFT code at 500 eV (PAW, Γ point, dipole correction) then relaxed it for up to 12 steps, towards 0.12 eV/Å. Atoms tagged 0 stayed where the potentials put them, and those tagged 2 moved as one body. The undoped stacks' and crystalline oxides' values were calculated beforehand in our DFT code, with the same PAW files. A threshold shift is the vacuum step of a blank, which is the same stack with a layer of HfO₂, less this stack's. The learned potential is poor for open 4f shells, so it melted Y in place of Dy, and only the DFT relaxation tells the two apart. There Dy is trivalent, with its 4f electrons held in the core, so their levels are left out of the gap.", "check_against_measurements": "This method missed its check: for six elements, differences between mean shifts were 0.32 V off, where 0.25 was allowed and predicting no change gives 0.44. That supports a large change's direction, and not its size. The other quantities are unchecked. No measured shift was compared for Ce. Measured with Dy alone, in other stacks: about −0.25 V from a 1 nm cap, of which an unknown share reached the interface (Van Elshocht et al., Journal of Vacuum Science and Technology B 27, 209, 2009).", "limits": "There is no silicon channel, gate metal or fixed charge, and the layer was put at the interface by hand. The potentials have no explicit long-range electrostatics. PET-MAD's energies favour large dipoles more than r²SCAN's do, so it probably exaggerates differences between layers. The slab's free faces can set its gap. The melt's height is fixed by an assumed volume for each oxide, which the added thickness mostly repeats.", "note": "This is one small glass. Its step scatters from glass to glass by 0.6 to 1.2 V, depending on the layer, so only the mean of many is a prediction. A state's shares are as our DFT code divides it among the atoms, and another division would give other shares.", "caution": "Some of these results are doubtful; see the notes after them.", "zero_of_the_shifts": "The blank only adds HfO₂ to HfO₂, which should shift nothing, yet its vacuum step lies 0.26 ± 0.05 V from that of the stack with no layer, for an unknown cause. So the zero of these shifts is unsure by about that much, and those from the blank were mostly more negative than the measured ones.", "threshold_shift_of_all_cells_V": {"mean": -0.391, "standard_error": 0.057, "cells": 126, "mean_from_the_stack_with_no_layer": -0.13}, "r2SCAN": {"vacuum_step_hafnia_less_silica_eV": -0.932, "slab_gap_eV": 0.729, "highest_filled_state_shares": {"O": 0.93, "Si": 0.0, "Hf": 0.04, "Ce": 0.03, "Dy": 0.0}, "lowest_empty_state_shares": {"O": 0.04, "Si": 0.0, "Hf": 0.0, "Ce": 0.96, "Dy": 0.0}, "threshold_shift_V": -0.358, "largest_force_left_eV_per_angstrom": 0.307, "dopants": {"Ce": {"effective_coordination_number": 4.85, "oxygen_bond_angstrom": 2.24, "share_of_its_oxygens_on_Si": 0.59, "share_of_its_oxygens_on_Hf": 0.48}, "Dy": {"effective_coordination_number": 7.03, "oxygen_bond_angstrom": 2.356, "share_of_its_oxygens_on_Si": 0.4, "share_of_its_oxygens_on_Hf": 0.8}}, "Si_O_Si_bridges": 38, "oxygens_on_one_Si": 20, "O_O_bonds": 0}, "structure_from_the_learned_potentials": {"cell_angstrom": [10.5, 10.5, 30.0], "elements": "O Si O Si O O O Si Si Si Si O O O O O O O Si O O O O O O O O Si Si O O O Si Si Si Si O O O O O Si O Si Si O O Si O O O Si Si Si O O Si O O O O O O O O O O Si Si O O Si O O O Hf Hf O O O O Hf Hf O O Hf O O O Hf Hf O Hf O O O O O O Hf Hf Hf O Hf Hf O O O O O O O O O Hf Hf Hf O O O O Hf Hf O O O Hf O O Hf O Hf Hf O Hf O O O O Hf O O O O O Ce Ce Ce O O O O O O Ce O Ce O O O Dy Dy O O Ce O O", "tags": "00011100100010000111001100100010110000110000111000011111110011111011111012211122112222122111112111222211121111111112222122222211112121212212222211111111111111111111111", "positions_angstrom": [[5.39, 8.342, 6.094], [2.246, 3.444, 6.178], [2.34, 6.485, 8.162], [3.552, 9.092, 11.169], [9.246, 5.198, 10.976], [6.046, 9.972, 14.02], [1.194, 2.421, 5.46], [0.856, 8.887, 6.676], [8.056, 4.284, 10.278], [4.861, 2.137, 6.792], [2.404, 6.354, 6.533], [0.125, 1.775, 7.785], [7.733, 0.165, 10.703], [1.341, 10.381, 6.239], [5.27, 7.155, 8.409], [6.27, 3.005, 6.804], [5.158, 4.375, 8.652], [3.712, 2.932, 10.694], [2.658, 1.722, 11.071], [9.618, 3.6, 16.562], [3.773, 2.955, 5.885], [7.704, 4.504, 8.688], [7.636, 5.605, 14.498], [2.912, 1.017, 17.248], [3.962, 6.274, 6.164], [1.108, 8.76, 8.274], [2.487, 8.097, 10.362], [6.443, 4.4, 7.657], [5.823, 9.786, 6.707], [7.312, 9.922, 6.118], [9.742, 9.05, 10.647], [1.628, 7.661, 5.938], [6.21, 5.603, 15.369], [7.373, 1.715, 10.982], [0.986, 2.712, 8.765], [5.941, 8.342, 9.265], [6.418, 5.698, 6.665], [5.719, 9.681, 8.336], [3.322, 0.221, 11.066], [0.469, 7.456, 12.669], [4.353, 1.982, 8.343], [0.433, 1.247, 6.282], [5.031, 0.62, 6.234], [8.786, 10.09, 6.671], [10.188, 2.306, 15.822], [5.023, 8.628, 10.599], [3.28, 8.689, 12.71], [1.553, 7.498, 9.175], [9.752, 8.802, 6.408], [9.444, 0.815, 5.819], [1.853, 4.984, 5.842], [1.372, 3.211, 13.544], [0.271, 5.218, 10.374], [4.935, 10.454, 15.086], [0.53, 10.157, 12.662], [1.963, 2.05, 12.508], [10.204, 8.859, 12.223], [6.108, 2.211, 10.132], [0.121, 3.906, 9.412], [8.699, 10.322, 8.287], [7.518, 8.267, 9.58], [6.981, 4.476, 11.474], [2.524, 4.304, 13.75], [0.271, 6.654, 9.62], [1.543, 1.745, 9.917], [2.088, 3.343, 7.776], [8.92, 8.73, 13.275], [8.496, 9.583, 9.752], [4.826, 2.972, 9.514], [8.569, 2.719, 10.508], [7.288, 1.852, 12.6], [5.295, 6.881, 6.807], [1.118, 2.369, 14.932], [7.773, 0.512, 24.536], [7.445, 9.262, 22.722], [10.014, 5.767, 20.278], [7.014, 0.452, 17.979], [8.896, 7.503, 20.28], [10.214, 0.517, 24.485], [4.917, 9.269, 22.526], [8.997, 5.733, 18.4], [9.903, 9.632, 16.997], [1.083, 4.012, 23.011], [2.522, 4.011, 24.538], [4.964, 7.517, 24.484], [8.919, 5.762, 24.111], [3.798, 7.253, 20.266], [7.773, 4.012, 24.54], [2.196, 2.262, 22.724], [4.98, 2.4, 20.359], [1.937, 0.636, 18.946], [8.363, 1.885, 18.64], [4.967, 9.143, 20.362], [0.699, 2.327, 18.944], [2.523, 0.511, 24.537], [4.808, 5.893, 14.509], [3.958, 9.193, 15.448], [0.807, 0.447, 20.796], [7.445, 2.264, 22.724], [3.668, 5.762, 24.112], [3.669, 9.261, 24.111], [6.333, 4.014, 23.013], [0.863, 7.631, 20.881], [5.209, 5.741, 20.401], [9.807, 9.339, 20.428], [2.195, 9.262, 22.723], [8.097, 10.362, 16.248], [5.723, 0.528, 20.814], [3.148, 9.592, 19.585], [9.136, 7.722, 16.494], [6.183, 3.953, 20.935], [1.201, 5.789, 19.069], [0.022, 0.99, 16.716], [0.853, 4.031, 20.943], [2.047, 3.892, 19.268], [1.082, 0.512, 23.012], [8.919, 2.263, 24.113], [10.214, 4.018, 24.482], [10.168, 2.269, 22.527], [6.209, 7.566, 20.875], [7.774, 7.512, 24.537], [1.083, 7.512, 23.009], [8.918, 9.262, 24.112], [2.523, 7.511, 24.536], [10.167, 9.272, 22.526], [10.167, 5.771, 22.526], [3.973, 7.266, 15.894], [8.905, 3.985, 20.231], [8.75, 0.465, 20.836], [9.756, 2.129, 20.407], [2.195, 5.761, 22.723], [2.16, 7.689, 19.261], [6.333, 7.512, 23.012], [3.806, 4.336, 20.1], [6.332, 0.512, 23.011], [8.61, 9.565, 18.608], [7.446, 5.762, 22.725], [10.214, 7.517, 24.482], [6.008, 9.3, 18.636], [3.668, 2.261, 24.113], [4.918, 2.268, 22.529], [4.963, 4.016, 24.484], [4.964, 0.514, 24.484], [4.917, 5.771, 22.528], [3.026, 7.222, 17.54], [8.272, 3.916, 13.244], [10.144, 7.154, 14.822], [4.149, 2.547, 16.563], [5.739, 2.177, 18.472], [0.551, 9.068, 15.354], [0.705, 9.283, 18.626], [1.594, 5.186, 11.275], [3.103, 1.976, 19.861], [6.026, 6.909, 16.386], [7.874, 3.978, 18.168], [10.44, 3.941, 13.213], [2.655, 6.246, 12.877], [9.05, 1.989, 14.627], [6.178, 4.154, 16.133], [6.351, 5.642, 18.8], [2.1, 10.21, 14.136], [7.548, 7.466, 18.416], [2.937, 3.892, 17.408], [2.192, 6.896, 14.8], [8.019, 0.131, 14.038], [3.886, 1.068, 14.548], [5.675, 0.678, 16.348]]}, "structure_after_r2SCAN": {"cell_angstrom": [10.5, 10.5, 30.0], "elements": "O Si O Si O O O Si Si Si Si O O O O O O O Si O O O O O O O O Si Si O O O Si Si Si Si O O O O O Si O Si Si O O Si O O O Si Si Si O O Si O O O O O O O O O O Si Si O O Si O O O Hf Hf O O O O Hf Hf O O Hf O O O Hf Hf O Hf O O O O O O Hf Hf Hf O Hf Hf O O O O O O O O O Hf Hf Hf O O O O Hf Hf O O O Hf O O Hf O Hf Hf O Hf O O O O Hf O O O O O Ce Ce Ce O O O O O O Ce O Ce O O O Dy Dy O O Ce O O", "tags": "00011100100010000111001100100010110000110000111000011111110011111011111012211122112222122111112111222211121111111112222122222211112121212212222211111111111111111111111", "positions_angstrom": [[5.39, 8.342, 6.094], [2.246, 3.444, 6.178], [2.34, 6.485, 8.162], [3.571, 9.068, 11.178], [9.201, 5.234, 10.933], [5.843, 9.834, 13.669], [1.194, 2.421, 5.46], [0.856, 8.887, 6.676], [8.036, 4.283, 10.295], [4.861, 2.137, 6.792], [2.404, 6.354, 6.533], [0.125, 1.775, 7.785], [7.782, 0.17, 10.75], [1.341, 10.381, 6.239], [5.27, 7.155, 8.409], [6.27, 3.005, 6.804], [5.158, 4.375, 8.652], [3.765, 2.876, 10.716], [2.647, 1.701, 11.054], [9.13, 3.437, 15.826], [3.773, 2.955, 5.885], [7.704, 4.504, 8.688], [7.703, 5.894, 14.019], [2.709, 1.103, 16.492], [3.962, 6.274, 6.164], [1.108, 8.76, 8.274], [2.512, 8.07, 10.346], [6.443, 4.4, 7.657], [5.823, 9.786, 6.707], [7.312, 9.922, 6.118], [9.833, 9.109, 10.532], [1.628, 7.661, 5.938], [6.21, 5.845, 14.743], [7.349, 1.735, 10.932], [0.986, 2.712, 8.765], [5.941, 8.342, 9.265], [6.418, 5.698, 6.665], [5.719, 9.681, 8.336], [3.287, 0.187, 11.116], [0.531, 7.43, 12.444], [4.353, 1.982, 8.343], [0.433, 1.247, 6.282], [5.031, 0.62, 6.234], [8.786, 10.09, 6.671], [10.045, 2.216, 15.324], [5.044, 8.652, 10.585], [3.407, 8.477, 12.658], [1.553, 7.498, 9.175], [9.752, 8.802, 6.408], [9.444, 0.815, 5.819], [1.853, 4.984, 5.842], [1.35, 3.426, 13.354], [0.227, 5.218, 10.36], [4.774, 10.516, 14.656], [0.691, 10.134, 12.572], [1.781, 2.196, 12.342], [10.346, 8.886, 12.082], [6.16, 2.193, 9.99], [0.121, 3.906, 9.412], [8.699, 10.322, 8.287], [7.522, 8.286, 9.595], [6.942, 4.418, 11.485], [2.667, 4.29, 13.636], [0.275, 6.653, 9.616], [1.609, 1.702, 9.832], [2.088, 3.343, 7.776], [9.003, 8.719, 13.057], [8.516, 9.59, 9.734], [4.831, 2.966, 9.5], [8.581, 2.722, 10.55], [7.057, 1.838, 12.522], [5.295, 6.881, 6.807], [1.071, 2.499, 14.711], [7.691, 0.579, 23.874], [7.363, 9.329, 22.061], [9.886, 5.817, 19.656], [6.808, 0.538, 17.518], [8.775, 7.544, 19.713], [10.132, 0.584, 23.823], [4.834, 9.336, 21.865], [8.768, 5.733, 17.855], [9.646, 9.532, 16.536], [1.0, 4.079, 22.35], [2.44, 4.078, 23.876], [4.881, 7.584, 23.823], [8.836, 5.829, 23.45], [3.569, 7.39, 19.837], [7.691, 4.079, 23.878], [2.113, 2.329, 22.062], [4.789, 2.5, 19.725], [1.761, 0.711, 18.237], [8.216, 1.915, 18.122], [4.778, 9.212, 19.71], [0.528, 2.429, 18.215], [2.441, 0.578, 23.876], [4.821, 6.169, 13.896], [3.729, 9.406, 15.242], [0.694, 0.552, 20.104], [7.363, 2.331, 22.063], [3.585, 5.829, 23.451], [3.586, 9.328, 23.45], [6.25, 4.081, 22.351], [0.747, 7.663, 20.24], [4.955, 5.832, 19.778], [9.674, 9.387, 19.845], [2.113, 9.329, 22.061], [7.946, 10.468, 15.791], [5.602, 0.611, 20.035], [3.0, 9.665, 18.84], [8.914, 7.72, 16.038], [6.036, 4.043, 20.237], [1.03, 5.865, 18.367], [-0.007, 0.85, 16.111], [0.741, 4.097, 20.271], [1.882, 3.966, 18.604], [1.0, 0.579, 22.35], [8.837, 2.33, 23.451], [10.132, 4.085, 23.82], [10.086, 2.336, 21.866], [6.069, 7.626, 20.144], [7.691, 7.579, 23.875], [1.001, 7.58, 22.348], [8.836, 9.329, 23.45], [2.44, 7.578, 23.874], [10.085, 9.338, 21.864], [10.084, 5.838, 21.864], [3.929, 7.446, 15.443], [8.766, 4.026, 19.7], [8.646, 0.526, 20.29], [9.644, 2.167, 19.79], [2.113, 5.828, 22.061], [2.027, 7.76, 18.651], [6.25, 7.579, 22.35], [3.601, 4.383, 19.525], [6.25, 0.579, 22.349], [8.383, 9.611, 18.127], [7.363, 5.828, 22.064], [10.132, 7.584, 23.821], [5.795, 9.328, 17.972], [3.586, 2.328, 23.452], [4.835, 2.335, 21.867], [4.881, 4.083, 23.823], [4.882, 0.581, 23.822], [4.834, 5.838, 21.866], [3.206, 7.129, 17.156], [8.153, 3.85, 13.37], [10.184, 7.049, 14.498], [4.034, 2.737, 15.854], [5.614, 2.385, 17.845], [0.53, 8.895, 15.145], [0.526, 9.312, 18.067], [1.55, 5.081, 11.251], [2.953, 2.044, 19.105], [5.984, 7.026, 15.853], [7.571, 4.015, 17.784], [10.426, 4.25, 13.265], [2.807, 6.28, 12.607], [9.185, 1.754, 13.982], [6.208, 4.266, 15.199], [6.058, 5.678, 18.144], [1.779, 10.684, 14.413], [7.325, 7.503, 17.96], [2.844, 3.997, 16.783], [2.174, 6.808, 14.542], [7.828, -0.016, 13.616], [3.802, 1.147, 14.02], [5.575, 0.852, 15.808]]}, "notes_on_the_results": {"known_limit": "Where our DFT code holds a lanthanide's 4f shell in the core, it uses pslibrary's PAW files with an added f projector. That projector was set by agreement with VASP, so a repeat in VASP isn't wholly independent. "}, "run_times": ["melt and quench of 2 cells with the learned potential PET-MAD, 64 runs (167 atoms): 2,269 to 6,037 s each on 4 vCPUs (AMD EPYC, Intel Xeon).", "r²SCAN relaxation in our DFT code, 127 runs (167 atoms): 453 to 4,989 s each on 16 vCPUs (AMD EPYC, Intel Xeon).", "HSE06 single point in our DFT code, 4 runs (167 atoms): 740 to 1,771 s each on 16 vCPUs (Intel Xeon).", "r²SCAN relaxation in our DFT code, with no result as it passed its time limit: 21,604 s on 16 vCPUs (Intel Xeon)."]}